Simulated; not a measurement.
{"formula": "CuMo2SbO8", "space_group": "C2/c", "property": "electronic permittivity and Born charges", "method": {"name": "HSE06 perturbation theory, with the ions held, on the structure from r²SCAN", "program": "dft", "known_error": "In our tests of HSE06 on 19 crystals without moments, the electronic permittivity was typically 2% from the measured one, and at worst 35% too low."}, "notes": ["The indices and the reflectance, at normal incidence, hold well below the gap and above the vibrations, and the polarisability is by Clausius and Mossotti's relation. A single permittivity is a mean over directions, and the single index and the reflectance follow from the mean electronic permittivity. The principal indices are listed lowest first, and the birefringence is their spread.", "Tensors have x along a and y in the plane of a and b, and a Born tensor is that of the atom at its site's listed position, with a row for each direction of the field. An element's sites are numbered in the structure's order.", "The structure's stability wasn't tested in HSE06.", "The values leave out spin–orbit coupling.", "The remaining notes are on the crystal's structure and ground state.", "r²SCAN binds monovalent Cu in oxides too weakly against divalent Cu and the metal, by about 0.1 eV for each Cu atom in our test against measurement. So it makes Cu₂O unstable against CuO and Cu, though the real one is stable.", "r²SCAN puts Cu's and Ag's filled d levels too high, so such a compound's gap is typically 0.8 to 1.5 eV too narrow, and can close."], "caution": "Some of these results are doubtful; see the notes after them.", "values": {"electronic_permittivity": 6.91, "refractive_index": 2.63, "principal_refractive_indices": [2.432, 2.702, 2.74], "birefringence": 0.308, "reflectance_below_the_gap": 0.201, "electronic_polarisability_Å3_per_formula_unit": 23.2, "electronic_permittivity_tensor": [[7.46, 0, -0.27], [0, 7.3, 0], [-0.27, 0, 5.96]], "born_charges_e": [{"site": "Cu", "mean": 0.66, "tensor": [[0.45, -0.27, 0.08], [-0.12, 0.68, -0.07], [0.08, -0.04, 0.85]]}, {"site": "Mo", "mean": 6.66, "tensor": [[6.52, -0.6, -1.41], [0.49, 7.56, -0.31], [-0.62, 0.58, 5.91]]}, {"site": "Sb", "mean": 4.51, "tensor": [[5.28, 0, 0.74], [0, 3.37, 0], [-0.04, 0, 4.88]]}, {"site": "O1", "mean": -3.08, "tensor": [[-4.38, 1.95, -1.08], [1.21, -2.03, -0.05], [-0.54, -0.65, -2.82]]}, {"site": "O2", "mean": -2.73, "tensor": [[-2.47, -1.67, 1.49], [-0.86, -2.89, 1.75], [0.83, 1.64, -2.83]]}, {"site": "O3", "mean": -2.3, "tensor": [[-0.97, -0.1, 0.21], [0.14, -3.61, 1.96], [0.03, 1.63, -2.34]]}, {"site": "O4", "mean": -1.14, "tensor": [[-1.57, 0.41, 0.38], [0.85, -1.06, -0.1], [0.28, -0.25, -0.78]]}]}, "structure": {"cell": {"a": 21.811, "b": 4.907, "c": 5.561, "beta": 100.56}, "sites": [["Cu", "4c", 0.25, 0.25, 0], ["Mo", "8f", 0.1379, 0.2425, 0.2758], ["Sb", "4e", 0, 0.6915, 0.25], ["O", "8f", 0.0525, 0.4108, 0.1179], ["O", "8f", 0.1049, 0.0365, 0.4834], ["O", "8f", 0.1613, 0.4583, 0.9512], ["O", "8f", 0.2112, 0.0823, 0.2802]], "relaxed_in": "r²SCAN", "starting_structure": "a measured one from the Crystallography Open Database"}, "ground_state": {"method": "r²SCAN", "program": "dft", "energy_above_hull_meV_per_atom": 4, "magnetic_order": "none"}, "notes_on_the_results": {"notes": ["Where the gap without exact exchange is narrow or closed, as it is here, HSE06's electronic permittivity can be far off."]}, "run_times": {"this_property": ["HSE06 single point (24 atoms, 30 k-points): 57 s on 16 vCPUs (Intel Xeon).", "HSE06 DFPT permittivity and Born charges with their ground state (24 atoms, 30 k-points, further k-points of its own for the field's response): 3.2 min on 32 vCPUs (Intel Xeon).", "Together these used 2.0 vCPU-hours."]}}